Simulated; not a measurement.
{"material": "Ni₃Sn₂ with Pt on 6 of 12 Ni sites and Bi on 2 of 8 Sn sites", "family": "alloyed compounds of solder joints and wire bonds", "design": {"compound": "Ni3Sn2", "pad_additive": "Pt", "pad_percent": 50, "solder_additive": "Bi", "solder_percent": 20}, "formula": "Ni3Pt3Sn3Bi", "started_from": "a structure of the plain compound from a list of calculated crystals, which a learned potential may have relaxed", "space_group_of_that_start": "Pnma", "method": "r²SCAN, at 0 K, with the cell and atoms relaxed and without spin–orbit coupling", "check_against_measurements": {"summary": "For plain compounds the change of volume passed its check against diffraction, where differences between two missed by 1.6 percentage points (root mean square, 106 crystals), or 2.1 for those of Fe and Co (19). So did an additive's effect on it in alloys without Fe or Co, missing by 0.8 in 10 series. The heat was compared with calorimetry on 52 crystals, and on 11 additions, whose effects it missed by 3.7 kJ for each mole of atoms, against a bar of 2.5, and the energy above rivals is unchecked.", "properties": {"change of volume": {"bar": "missed, with an error in an additive's effect of 1.01 percentage points in alloys with Fe or Co, the only ones that missed, against a bar of 1 and 1.7 for predicting no change", "least_change_taken_as_resolved": "2.2 percentage points"}, "heat of reaction": {"bar": "missed, with an error in a change of 11 kJ for each mole of atoms, against a bar of 8 and 27 for predicting no change", "least_change_taken_as_resolved": "11.1 kJ/mol of atoms"}}}, "warnings": "The compound is in the lowest of the ordered structures that were tried, which isn't always the one that is known, and it may form only when hot or under pressure. Most measured compounds of Cu, Ni, Fe and Co give out more heat than is calculated, so a positive heat needn't mean that one doesn't form. The rivals are the elements and a list of binary compounds, calculated in the same way, with no solid solutions or ternary compounds. Phonons aren't tested.", "volume_change_on_forming_from_the_solid_elements_percent": -12.8, "heat_of_formation_kJ_per_mole_of_atoms": -30.82, "energy_above_its_rivals_kJ_per_mole_of_atoms": 8.68, "rivals_lowest_mixture_by_shares_of_the_atoms": {"Ni": 0.225, "Ni3Sn2": 0.125, "PtBi2": 0.15, "PtSn": 0.5}, "largest_move_of_an_atom_on_relaxing_angstrom": 0.27, "largest_strain_of_the_cells_shape_percent": 2.4, "passes_the_test_of_stability": false, "test_of_stability": "On relaxing, no atom moves by over 0.6 Å and the cell's shape strains by at most 12%. The crystal also lies at most 5 kJ for each mole of atoms above its rivals, or, if the compound without additives already lies above its own rivals, at most 5 kJ more than that.", "volume_cubic_angstrom_per_atom": 17.177, "density_g_per_cm3": 12.823, "structure_before_relaxing": {"cell_angstrom": [[5.4202, 0.0, 0.0], [0.0, 7.4485, 0.0], [0.0, 0.0, 8.5182]], "symbols": ["Ni", "Ni", "Ni", "Pt", "Pt", "Pt", "Ni", "Pt", "Pt", "Ni", "Pt", "Ni", "Bi", "Sn", "Sn", "Sn", "Sn", "Sn", "Bi", "Sn"], "fractional_positions": [[0.25, 0.59195, 0.12693], [0.75, 0.40805, 0.87307], [0.0042, 0.26385, 0.12473], [0.5042, 0.73615, 0.87527], [0.9958, 0.23615, 0.62473], [0.5042, 0.23615, 0.62473], [0.9958, 0.73615, 0.87527], [0.4958, 0.26385, 0.12473], [0.0042, 0.76385, 0.37527], [0.25, 0.09195, 0.37307], [0.4958, 0.76385, 0.37527], [0.75, 0.90805, 0.62693], [0.25, 0.93929, 0.09657], [0.25, 0.40361, 0.8592], [0.75, 0.59639, 0.1408], [0.75, 0.09639, 0.3592], [0.25, 0.90361, 0.6408], [0.25, 0.43929, 0.40343], [0.75, 0.06071, 0.90343], [0.75, 0.56071, 0.59657]]}, "structure_after_relaxing": {"cell_angstrom": [[5.4445, 0.0143, -0.0019], [0.0194, 7.518, 0.1347], [-0.0029, 0.1541, 8.3957]], "symbols": ["Ni", "Ni", "Ni", "Pt", "Pt", "Pt", "Ni", "Pt", "Pt", "Ni", "Pt", "Ni", "Bi", "Sn", "Sn", "Sn", "Sn", "Sn", "Bi", "Sn"], "fractional_positions": [[0.23829, 0.6049, 0.11955], [0.76171, 0.3951, 0.88045], [0.00679, 0.29158, 0.14441], [0.49544, 0.7083, 0.85588], [0.99784, 0.24126, 0.62429], [0.49993, 0.23685, 0.6279], [0.99321, 0.70842, 0.85559], [0.50456, 0.2917, 0.14412], [0.00216, 0.75874, 0.37571], [0.24726, 0.09788, 0.37055], [0.50007, 0.76315, 0.3721], [0.75274, 0.90212, 0.62945], [0.24348, 0.94927, 0.09343], [0.24244, 0.40084, 0.87071], [0.75756, 0.59916, 0.12929], [0.75808, 0.0966, 0.36428], [0.24192, 0.9034, 0.63572], [0.25203, 0.43718, 0.39477], [0.75652, 0.05073, 0.90657], [0.74797, 0.56282, 0.60523]]}, "additives_sites": "One ordered arrangement, the lowest that the learned potential PET-MAD found on relaxing candidates. It also gave the starting volume.", "run_times": ["search of arrangements with the learned potential PET-MAD (20 atoms): 84 s on 16 vCPUs (AMD EPYC).", "r²SCAN relaxation of the cell, 2 runs (20 atoms): 1,001 to 1,827 s each on 16 vCPUs (Intel Xeon).", "r²SCAN bands in the DFT code (20 atoms): 190 s on 16 vCPUs (Intel Xeon)."]}